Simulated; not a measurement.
{"formula": "La2Au3Ga4Al", "space_group": "P-4m2", "property": "Mössbauer parameters", "of": {"nucleus": "197Au"}, "method": {"name": "r²SCAN", "program": "dft", "known_error": "Those of linear gold(I) were 11 to 38% too small, and those of square-planar gold(III) up to 1.9 mm/s off, most of all where the measured one is near zero."}, "notes": ["Spin–orbit coupling is left out, which can move the gradients at and beside Au. In our tests it moved some heavy elements' by next to nothing, and Bi's in Bi₂Se₃ by over half.", "The line was fitted to shifts from −1.47 to +2.45 mm/s, so one outside that range may be further off."], "caution": "Some of these results are doubtful; see the notes after them.", "structure": {"cell": {"a": 4.349, "c": 10.907}, "sites": [["La", "2g", 0, 0.5, 0.2512], ["Au", "1a", 0, 0, 0], ["Au", "2g", 0, 0.5, 0.6309], ["Ga", "1c", 0.5, 0.5, 0.5], ["Ga", "1d", 0, 0, 0.5], ["Ga", "2g", 0, 0.5, 0.8631], ["Al", "1b", 0.5, 0.5, 0]], "relaxed_in": "r²SCAN", "starting_structure": "a calculated one from the Alexandria database"}, "values": {"sites": {"Au1": {"isomer_shift_mm_per_s": null, "quadrupole_splitting_mm_per_s": -1.28, "Vzz_1e21_V_per_m2": -12.0, "asymmetry": 0, "Vzz_axis": "along c"}, "Au2": {"isomer_shift_mm_per_s": null, "quadrupole_splitting_mm_per_s": 0.08, "Vzz_1e21_V_per_m2": 0.75, "asymmetry": 0.08, "Vzz_axis": "at right angles to c"}}}, "ground_state": {"method": "r²SCAN", "program": "dft", "energy_above_hull_meV_per_atom": 20, "magnetic_order": "none"}, "notes_on_the_results": {"notes": ["The parameters are for atoms at rest. Velocities are for the γ ray of 77.3 keV. The splitting has the sign of eQVzz, for the ground level's tabulated quadrupole moment Q of +547 mb (Stone, IAEA, INDC(NDS)-0833, 2021). A site's number counts its element's sites in the structure's order.", "At Au1 the isomer shift comes out as +3.00 mm/s.", "At Au2 the isomer shift comes out as +4.54 mm/s.", "At Au2, a coarser mesh of k-points changes the quadrupole splitting by 0.01 mm/s.", "By Löwdin's projections in the DFT code, Au1's d orbitals hold 9.56 electrons, and dxy + dx²−y² − (dxz + dyz)/2 − dz² is +0.01, with z along the axis of Vzz; Au2's d orbitals hold 9.51 electrons, and dxy + dx²−y² − (dxz + dyz)/2 − dz² is +0.01, with z along the axis of Vzz. These counts move charge from anions to cations, so they compare only between sites with like neighbours, and to about 0.03 electron. A positive imbalance makes Vzz more positive, but uneven p orbitals, which aren't counted, often outweigh it.", "The isomer shift is against a source in Pt, from the density at the nucleus by a straight line that is fitted to the measured shifts of 12 sites. It misses those by nearly a fifth of their range, so the shift isn't given as a value."]}, "run_times": {"this_property": ["r²SCAN single point with electric field gradients (10 atoms, 1,960 k-points): 93 s on 4 vCPUs (Intel Xeon).", "r²SCAN single point with electric field gradients on a coarser k-mesh as a check (10 atoms, 968 k-points): 94 s on 4 vCPUs (Intel Xeon).", "r²SCAN single point (10 atoms, 432 k-points): 42 s on 4 vCPUs (AMD EPYC).", "Together these used 15 vCPU-minutes."]}}